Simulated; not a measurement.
{"material": "amorphous Sc₀.₈Al₀.₂O₁.₅ on Si", "family": "amorphous insulators on silicon, germanium and other cubic channels", "design": {"channel": "Si", "host": "Sc", "guest": "Al", "share": 0.2, "nitrogen": 0}, "what": "one periodic stack of amorphous Sc₀.₈Al₀.₂O₁.₅ and Si(001), with two interfaces", "formula": "Al10Sc40O91Si88", "method": "A stack is periodic, with two abrupt interfaces on Si(001), and has no native oxide, interlayer, hydrogen or fixed charge. The insulator has just enough extra anions to take the electrons of the faces' cut bonds. The insulator was melted and quenched between the faces by the learned potential PET-MAD, with every mass set to 25 u, under restraints that keep the channel whole, its back bonds free of anions, the anions apart and the film unpolarised. Then r²SCAN relaxed it for up to about eight steps at one k-point, with the channel's inner planes held, and lined up the two sides by the potentials at their atoms. The insulator's edges are medians over 6 cells of the glass alone, which PET-MAD quenched and r²SCAN relaxed. They are from PBE0 with 1/ε∞ of exact exchange, in one snapshot of PET-MAD's zero-point and 300 K vibrations. The channel's edges are HSE06's at r²SCAN's lattice, with the valence edge raised as spin–orbit coupling raises r²SCAN's. The code is our DFT code, but for the channel's lattice and spin–orbit shift and the glass's ε∞, which are VASP's.", "check_against_measurements": {"summary": "This method failed its check, against internal photoemission from one group on 12 channels and photoemission from seven groups on silicon. Between channels, a change in the insulator's conduction edge over the channel's valence edge was 0.68 eV off (root mean square), where 0.5 was allowed and predicting no change gives 0.70. A change of insulator was 0.69 eV off for electrons, against 0.64, and 0.87 for holes, against 0.92. Without silica, both were about twice as far off as predicting no change. Against internal photoemission, the conduction edges of insulators other than silica lay 0.5 eV too low on silicon, on average, and 0.5 eV too high on germanium. Barriers for holes were 0.7 eV too high on average, and Al₂O₃'s and HfO₂'s on silicon 0.9 to 2.3 eV too high. Nine of the alloy channels weren't compared, SiGe among them. The channel's gap, which the barrier for electrons subtracts, is unchecked, as are the density, the permittivity and the bonds.", "properties": {}}, "caveats": ["The potential feels no long-range field, and it sets where the ions near the interface end up, and so the interface's dipole. Melting eight pairs again in r²SCAN moved their mean barriers by up to 0.7 eV, and the standard errors leave that out.", "A stack has a gap if r²SCAN gives it over 0.3 eV at its one k-point. The others are averaged in, and the mean is unsound if they are the majority.", "By our own rule, a cell is partly crystallised if its cations' strongest Bragg peak is over half a perfect crystal's. Glassy ones have 0.15 to 0.4 of it, and some lie between.", "The hybrid's gaps of these glasses can miss those of real films by about 2 eV either way. Silica's is 9.9 eV against a measured 8.9 (Afanas'ev and Stesmans, 2000)."], "against_photoemission": "This very pair wasn't compared. In the check's Sc₂O₃ on Si, the insulator's conduction edge over the channel's valence edge is 0.33 eV below one group's measured value, and the barrier for holes is 0.51 eV above what follows from that group's gap of the insulator. This design may miss by another amount.", "this_stack": {"electron_barrier_ev": 1.841, "hole_barrier_ev": 3.079, "r2scan_gap_at_one_k_point_ev": 1.258}, "mean_of_all_stacks": {"electron_barrier_ev": 1.473, "hole_barrier_ev": 3.447, "percent_with_a_gap": 100.0}, "partly_crystallised": false, "strongest_bragg_peak_of_the_cations": 0.203, "mean_atom_of_the_channel_faces": {"bonds_to_insulator_anions": 2.0, "bonds_to_insulator_cations": 0.0, "bonds_along_the_face": 0.0, "share_with_under_four_bonds": 0.0}, "largest_force_left_ev_angstrom": 0.065, "quench_ps": 13.8, "structure_from_learned_potential": {"lattice_angstrom": [[10.88, 0.0, 0.0], [0.0, 10.88, 0.0], [0.0, 0.0, 31.797]], "sites_fractional": [["Si", 0.9881, 0.9656, 0.4295], ["Si", 0.2811, 0.2568, 0.4332], ["Si", 0.9602, 0.4776, 0.4316], ["Si", 0.2702, 0.7594, 0.4218], ["Si", 0.4785, 0.9691, 0.4235], ["Si", 0.7637, 0.2494, 0.4273], ["Si", 0.5028, 0.4604, 0.4276], ["Si", 0.7731, 0.7663, 0.4271], ["Si", 0.1237, 0.3703, 0.3944], ["Si", 0.3721, 0.1189, 0.3846], ["Si", 0.1222, 0.8646, 0.3827], ["Si", 0.3881, 0.6127, 0.3871], ["Si", 0.629, 0.3561, 0.3812], ["Si", 0.8834, 0.1146, 0.3873], ["Si", 0.6295, 0.87, 0.384], ["Si", 0.8728, 0.6197, 0.3838], ["Si", 0.0036, 0.2492, 0.3454], ["Si", 0.2443, 0.9976, 0.3419], ["Si", 0.9966, 0.7438, 0.3408], ["Si", 0.2477, 0.4953, 0.346], ["Si", 0.4944, 0.2425, 0.3406], ["Si", 0.7512, 0.0014, 0.3427], ["Si", 0.502, 0.7447, 0.3424], ["Si", 0.7459, 0.4968, 0.3414], ["Si", 0.125, 0.125, 0.2994], ["Si", 0.375, 0.375, 0.2994], ["Si", 0.125, 0.625, 0.2994], ["Si", 0.375, 0.875, 0.2994], ["Si", 0.625, 0.125, 0.2994], ["Si", 0.875, 0.375, 0.2994], ["Si", 0.625, 0.625, 0.2994], ["Si", 0.875, 0.875, 0.2994], ["Si", 0.0, 0.0, 0.2566], ["Si", 0.25, 0.25, 0.2566], ["Si", 0.0, 0.5, 0.2566], ["Si", 0.25, 0.75, 0.2566], ["Si", 0.5, 0.0, 0.2566], ["Si", 0.75, 0.25, 0.2566], ["Si", 0.5, 0.5, 0.2566], ["Si", 0.75, 0.75, 0.2566], ["Si", 0.125, 0.375, 0.2138], ["Si", 0.375, 0.125, 0.2138], ["Si", 0.125, 0.875, 0.2138], ["Si", 0.375, 0.625, 0.2138], ["Si", 0.625, 0.375, 0.2138], ["Si", 0.875, 0.125, 0.2138], ["Si", 0.625, 0.875, 0.2138], ["Si", 0.875, 0.625, 0.2138], ["Si", 0.0, 0.25, 0.1711], ["Si", 0.25, 0.0, 0.1711], ["Si", 0.0, 0.75, 0.1711], ["Si", 0.25, 0.5, 0.1711], ["Si", 0.5, 0.25, 0.1711], ["Si", 0.75, 0.0, 0.1711], ["Si", 0.5, 0.75, 0.1711], ["Si", 0.75, 0.5, 0.1711], ["Si", 0.125, 0.125, 0.1283], ["Si", 0.375, 0.375, 0.1283], ["Si", 0.125, 0.625, 0.1283], ["Si", 0.375, 0.875, 0.1283], ["Si", 0.625, 0.125, 0.1283], ["Si", 0.875, 0.375, 0.1283], ["Si", 0.625, 0.625, 0.1283], ["Si", 0.875, 0.875, 0.1283], ["Si", 0.0046, 0.9976, 0.0827], ["Si", 0.2482, 0.2509, 0.0847], ["Si", 0.9956, 0.5062, 0.086], ["Si", 0.2524, 0.7494, 0.0812], ["Si", 0.4956, 0.0012, 0.0876], ["Si", 0.7507, 0.253, 0.0863], ["Si", 0.4985, 0.5038, 0.0825], ["Si", 0.7498, 0.7502, 0.0836], ["Si", 0.1239, 0.385, 0.0449], ["Si", 0.3705, 0.1174, 0.0429], ["Si", 0.1311, 0.8777, 0.0349], ["Si", 0.3805, 0.6269, 0.0343], ["Si", 0.6304, 0.3788, 0.0417], ["Si", 0.8805, 0.1336, 0.0437], ["Si", 0.6184, 0.8813, 0.0448], ["Si", 0.874, 0.6237, 0.0388], ["Si", 0.996, 0.2711, 0.0008], ["Si", 0.2892, 0.9778, 0.9905], ["Si", 0.0122, 0.7354, 0.9945], ["Si", 0.2207, 0.5176, 0.9953], ["Si", 0.5105, 0.2343, 0.0056], ["Si", 0.7211, 0.0362, 0.0076], ["Si", 0.5028, 0.7739, 0.9931], ["Si", 0.7797, 0.4678, 0.9942], ["Sc", 0.8181, 0.467, 0.8612], ["O", 0.7023, 0.3279, 0.8726], ["O", 0.2309, 0.4532, 0.9486], ["O", 0.8264, 0.4649, 0.6184], ["Sc", 0.3871, 0.6173, 0.5791], ["Sc", 0.7602, 0.525, 0.4876], ["O", 0.9209, 0.1984, 0.734], ["O", 0.4724, 0.8986, 0.7645], ["Al", 0.7775, 0.0035, 0.9165], ["O", 0.7291, 0.5125, 0.9492], ["Al", 0.7619, 0.9071, 0.5894], ["O", 0.9165, 0.649, 0.7589], ["Sc", 0.2633, 0.9323, 0.8889], ["O", 0.9791, 0.348, 0.848], ["O", 0.0966, 0.4296, 0.6736], ["O", 0.3171, 0.332, 0.7974], ["O", 0.175, 0.6822, 0.7152], ["O", 0.8661, 0.4518, 0.7113], ["O", 0.1, 0.2954, 0.5903], ["O", 0.5767, 0.4542, 0.4732], ["Sc", 0.6394, 0.0711, 0.5098], ["Sc", 0.2513, 0.259, 0.9369], ["Al", 0.5754, 0.213, 0.7395], ["Sc", 0.9847, 0.8663, 0.8899], ["O", 0.4018, 0.6416, 0.7842], ["O", 0.703, 0.5774, 0.5425], ["O", 0.186, 0.2537, 0.8802], ["O", 0.5285, 0.0125, 0.4685], ["O", 0.6965, 0.9099, 0.5379], ["O", 0.754, 0.8702, 0.7664], ["O", 0.4424, 0.2802, 0.9622], ["O", 0.7134, 0.6408, 0.8614], ["O", 0.6004, 0.48, 0.6454], ["O", 0.3745, 0.2294, 0.6292], ["O", 0.2028, 0.5477, 0.8569], ["Sc", 0.7024, 0.5902, 0.6058], ["O", 0.3904, 0.8697, 0.9777], ["O", 0.0247, 0.9373, 0.7587], ["Sc", 0.7483, 0.3718, 0.6666], ["O", 0.3057, 0.9144, 0.5255], ["Sc", 0.4538, 0.3159, 0.5071], ["O", 0.1073, 0.0891, 0.6623], ["O", 0.9271, 0.0434, 0.8997], ["O", 0.6663, 0.1047, 0.8997], ["O", 0.6293, 0.8476, 0.6937], ["O", 0.2408, 0.708, 0.5581], ["Al", 0.6154, 0.9305, 0.7416], ["O", 0.7778, 0.8554, 0.8937], ["O", 0.9433, 0.7154, 0.6804], ["O", 0.9551, 0.7717, 0.9489], ["O", 0.063, 0.017, 0.4693], ["Sc", 0.4749, 0.3509, 0.6691], ["O", 0.3404, 0.4832, 0.6254], ["O", 0.8866, 0.364, 0.9834], ["O", 0.21, 0.8002, 0.7967], ["O", 0.3706, 0.8684, 0.4334], ["O", 0.8759, 0.8688, 0.4425], ["Sc", 0.939, 0.3024, 0.7861], ["O", 0.8486, 0.1419, 0.8124], ["O", 0.4482, 0.6902, 0.5172], ["O", 0.1227, 0.9911, 0.8541], ["O", 0.4309, 0.6903, 0.7006], ["Sc", 0.2779, 0.342, 0.5933], ["O", 0.5266, 0.1752, 0.5458], ["O", 0.9433, 0.5416, 0.4771], ["O", 0.1474, 0.0415, 0.5684], ["Sc", 0.738, 0.8084, 0.8341], ["O", 0.2837, 0.2052, 0.4824], ["Sc", 0.3072, 0.6893, 0.835], ["Sc", 0.6835, 0.1585, 0.838], ["Al", 0.4096, 0.221, 0.8226], ["O", 0.8752, 0.9596, 0.6929], ["Al", 0.4657, 0.9465, 0.8182], ["O", 0.1185, 0.6276, 0.9803], ["O", 0.3374, 0.7358, 0.6285], ["O", 0.3971, 0.8454, 0.8556], ["Sc", 0.0638, 0.9151, 0.6895], ["Sc", 0.0046, 0.4362, 0.6175], ["O", 0.051, 0.6018, 0.6084], ["Sc", 0.1629, 0.381, 0.8337], ["Sc", 0.0288, 0.5591, 0.7136], ["O", 0.4514, 0.2405, 0.8748], ["O", 0.9383, 0.576, 0.8952], ["O", 0.3905, 0.3628, 0.4424], ["O", 0.6369, 0.2174, 0.645], ["Sc", 0.5034, 0.5624, 0.7392], ["O", 0.2197, 0.7137, 0.4666], ["O", 0.3709, 0.4177, 0.5452], ["Sc", 0.2874, 0.6008, 0.6712], ["Sc", 0.175, 0.0289, 0.7907], ["Sc", 0.3012, 0.0973, 0.684], ["O", 0.3578, 0.4492, 0.7139], ["O", 0.8447, 0.3747, 0.4399], ["Sc", 0.861, 0.0383, 0.7562], ["Al", 0.3026, 0.7592, 0.5105], ["Sc", 0.1056, 0.5987, 0.9109], ["O", 0.7103, 0.6985, 0.4683], ["O", 0.8221, 0.7604, 0.6043], ["Sc", 0.0286, 0.7721, 0.7865], ["O", 0.0945, 0.1845, 0.8025], ["O", 0.0897, 0.2255, 0.9648], ["Al", 0.9747, 0.731, 0.6255], ["Al", 0.7993, 0.5298, 0.7545], ["O", 0.3887, 0.977, 0.6315], ["O", 0.9262, 0.8106, 0.8335], ["Sc", 0.776, 0.0843, 0.6561], ["O", 0.713, 0.1964, 0.4715], ["O", 0.2114, 0.2259, 0.7196], ["O", 0.8992, 0.2356, 0.6485], ["O", 0.4498, 0.1808, 0.707], ["Sc", 0.0268, 0.1209, 0.6058], ["O", 0.8064, 0.4349, 0.7975], ["O", 0.1648, 0.7779, 0.8949], ["O", 0.6751, 0.0828, 0.7318], ["O", 0.8638, 0.0293, 0.6003], ["O", 0.6088, 0.3624, 0.7192], ["Sc", 0.7921, 0.7706, 0.7132], ["Sc", 0.6153, 0.7388, 0.5278], ["O", 0.5598, 0.7178, 0.5941], ["Sc", 0.5823, 0.2615, 0.9146], ["O", 0.6785, 0.6238, 0.7387], ["Sc", 0.747, 0.6832, 0.9227], ["Sc", 0.5011, 0.826, 0.6457], ["O", 0.5919, 0.7338, 0.9555], ["Sc", 0.5152, 0.1142, 0.6101], ["O", 0.6394, 0.971, 0.6205], ["O", 0.6217, 0.9699, 0.8283], ["O", 0.7803, 0.9672, 0.9686], ["Sc", 0.3214, 0.7863, 0.7434], ["Sc", 0.1986, 0.0487, 0.5097], ["Sc", 0.0245, 0.1601, 0.8631], ["Al", 0.2524, 0.3602, 0.7467], ["O", 0.5511, 0.2131, 0.7943], ["O", 0.2635, 0.0407, 0.9439], ["O", 0.1042, 0.4225, 0.7643], ["O", 0.6226, 0.1419, 0.9879], ["O", 0.0823, 0.8551, 0.6283], ["O", 0.2432, 0.9487, 0.7188], ["Sc", 0.2395, 0.8727, 0.5925], ["O", 0.3513, 0.066, 0.8172], ["Sc", 0.0429, 0.252, 0.6928]]}, "structure_after_r2scan": {"lattice_angstrom": [[10.88, 0.0, 0.0], [0.0, 10.88, 0.0], [0.0, 0.0, 31.797]], "sites_fractional": [["Si", 0.986, 0.9688, 0.4298], ["Si", 0.2801, 0.2604, 0.4338], ["Si", 0.9586, 0.4808, 0.4325], ["Si", 0.2686, 0.7618, 0.423], ["Si", 0.4773, 0.97, 0.4244], ["Si", 0.7607, 0.2548, 0.4278], ["Si", 0.5014, 0.464, 0.4277], ["Si", 0.772, 0.7702, 0.4276], ["Si", 0.1226, 0.3721, 0.3953], ["Si", 0.3719, 0.1213, 0.3857], ["Si", 0.1216, 0.8671, 0.3835], ["Si", 0.386, 0.6155, 0.3878], ["Si", 0.6275, 0.36, 0.3815], ["Si", 0.881, 0.1179, 0.3882], ["Si", 0.6279, 0.8719, 0.3845], ["Si", 0.8729, 0.6221, 0.3846], ["Si", 0.0029, 0.2498, 0.3455], ["Si", 0.2451, 0.9985, 0.3422], ["Si", 0.9974, 0.7455, 0.3411], ["Si", 0.2481, 0.4956, 0.3461], ["Si", 0.4946, 0.2435, 0.3408], ["Si", 0.7511, 0.002, 0.3429], ["Si", 0.5017, 0.7454, 0.3425], ["Si", 0.7472, 0.4984, 0.3415], ["Si", 0.125, 0.125, 0.2994], ["Si", 0.375, 0.375, 0.2994], ["Si", 0.125, 0.625, 0.2994], ["Si", 0.375, 0.875, 0.2994], ["Si", 0.625, 0.125, 0.2994], ["Si", 0.875, 0.375, 0.2994], ["Si", 0.625, 0.625, 0.2994], ["Si", 0.875, 0.875, 0.2994], ["Si", 0.0, 0.0, 0.2566], ["Si", 0.25, 0.25, 0.2566], ["Si", 0.0, 0.5, 0.2566], ["Si", 0.25, 0.75, 0.2566], ["Si", 0.5, 0.0, 0.2566], ["Si", 0.75, 0.25, 0.2566], ["Si", 0.5, 0.5, 0.2566], ["Si", 0.75, 0.75, 0.2566], ["Si", 0.125, 0.375, 0.2138], ["Si", 0.375, 0.125, 0.2138], ["Si", 0.125, 0.875, 0.2138], ["Si", 0.375, 0.625, 0.2138], ["Si", 0.625, 0.375, 0.2138], ["Si", 0.875, 0.125, 0.2138], ["Si", 0.625, 0.875, 0.2138], ["Si", 0.875, 0.625, 0.2138], ["Si", 0.0, 0.25, 0.1711], ["Si", 0.25, 0.0, 0.1711], ["Si", 0.0, 0.75, 0.1711], ["Si", 0.25, 0.5, 0.1711], ["Si", 0.5, 0.25, 0.1711], ["Si", 0.75, 0.0, 0.1711], ["Si", 0.5, 0.75, 0.1711], ["Si", 0.75, 0.5, 0.1711], ["Si", 0.125, 0.125, 0.1283], ["Si", 0.375, 0.375, 0.1283], ["Si", 0.125, 0.625, 0.1283], ["Si", 0.375, 0.875, 0.1283], ["Si", 0.625, 0.125, 0.1283], ["Si", 0.875, 0.375, 0.1283], ["Si", 0.625, 0.625, 0.1283], ["Si", 0.875, 0.875, 0.1283], ["Si", 0.0025, 0.0009, 0.0834], ["Si", 0.2464, 0.2525, 0.0855], ["Si", 0.9955, 0.505, 0.0857], ["Si", 0.2519, 0.7513, 0.0822], ["Si", 0.4966, 0.0009, 0.0888], ["Si", 0.7512, 0.2541, 0.0858], ["Si", 0.4978, 0.5057, 0.0831], ["Si", 0.7477, 0.7513, 0.0842], ["Si", 0.1223, 0.3813, 0.0435], ["Si", 0.3737, 0.1222, 0.0457], ["Si", 0.1304, 0.8815, 0.0372], ["Si", 0.3801, 0.6315, 0.0354], ["Si", 0.6297, 0.3826, 0.0423], ["Si", 0.8812, 0.1353, 0.0424], ["Si", 0.6165, 0.882, 0.0453], ["Si", 0.8731, 0.6276, 0.0398], ["Si", 0.9908, 0.2745, 0.9971], ["Si", 0.2878, 0.9854, 0.9961], ["Si", 0.0128, 0.7402, 0.997], ["Si", 0.2204, 0.5237, 0.9986], ["Si", 0.5122, 0.2363, 0.007], ["Si", 0.7201, 0.0354, 0.0088], ["Si", 0.4975, 0.7802, 0.9936], ["Si", 0.7768, 0.4757, 0.9958], ["Sc", 0.8219, 0.4723, 0.8652], ["O", 0.7079, 0.3352, 0.8769], ["O", 0.2348, 0.4599, 0.9519], ["O", 0.8264, 0.4783, 0.6223], ["Sc", 0.3811, 0.6256, 0.5806], ["Sc", 0.7577, 0.5315, 0.4881], ["O", 0.9356, 0.1973, 0.7406], ["O", 0.4702, 0.9016, 0.7666], ["Al", 0.7823, 0.006, 0.9186], ["O", 0.7256, 0.5229, 0.9512], ["Al", 0.7553, 0.9145, 0.5914], ["O", 0.9066, 0.65, 0.7622], ["Sc", 0.2771, 0.9215, 0.9024], ["O", 0.9825, 0.3511, 0.8575], ["O", 0.0954, 0.4468, 0.6755], ["O", 0.3163, 0.3341, 0.7986], ["O", 0.1638, 0.6882, 0.7215], ["O", 0.8645, 0.4471, 0.7146], ["O", 0.0929, 0.3074, 0.5934], ["O", 0.574, 0.4617, 0.4738], ["Sc", 0.6384, 0.0754, 0.51], ["Sc", 0.2566, 0.27, 0.9425], ["Al", 0.5731, 0.2119, 0.7376], ["Sc", 0.9932, 0.8712, 0.8926], ["O", 0.3933, 0.651, 0.787], ["O", 0.7006, 0.5843, 0.5435], ["O", 0.2135, 0.2719, 0.8845], ["O", 0.529, 0.0097, 0.4699], ["O", 0.6899, 0.9154, 0.5403], ["O", 0.749, 0.8717, 0.7676], ["O", 0.4447, 0.2827, 0.9632], ["O", 0.7183, 0.6496, 0.8628], ["O", 0.5957, 0.485, 0.6454], ["O", 0.3702, 0.2367, 0.6289], ["O", 0.198, 0.5533, 0.858], ["Sc", 0.6985, 0.5975, 0.6067], ["O", 0.3824, 0.8754, 0.9769], ["O", 0.0267, 0.9464, 0.7609], ["Sc", 0.7449, 0.3759, 0.6677], ["O", 0.2967, 0.9229, 0.5271], ["Sc", 0.4539, 0.3226, 0.5076], ["O", 0.1008, 0.1037, 0.6634], ["O", 0.932, 0.0472, 0.9042], ["O", 0.6737, 0.1095, 0.9032], ["O", 0.6228, 0.8423, 0.6952], ["O", 0.2368, 0.7178, 0.5595], ["Al", 0.6112, 0.9309, 0.7418], ["O", 0.7857, 0.8605, 0.8946], ["O", 0.9306, 0.706, 0.6821], ["O", 0.958, 0.7822, 0.9519], ["O", 0.0572, 0.022, 0.4705], ["Sc", 0.4727, 0.357, 0.6691], ["O", 0.3312, 0.4909, 0.627], ["O", 0.8807, 0.3705, 0.9838], ["O", 0.205, 0.8164, 0.8003], ["O", 0.3687, 0.8707, 0.4354], ["O", 0.8744, 0.872, 0.4436], ["Sc", 0.9309, 0.2857, 0.7961], ["O", 0.8246, 0.14, 0.8108], ["O", 0.4429, 0.6988, 0.519], ["O", 0.1398, 0.9975, 0.8692], ["O", 0.4176, 0.6978, 0.7026], ["Sc", 0.2729, 0.3496, 0.5939], ["O", 0.5255, 0.1807, 0.5458], ["O", 0.9409, 0.5459, 0.478], ["O", 0.1387, 0.051, 0.5704], ["Sc", 0.7456, 0.8154, 0.8352], ["O", 0.2799, 0.2103, 0.4833], ["Sc", 0.2993, 0.6984, 0.8377], ["Sc", 0.6666, 0.1593, 0.8406], ["Al", 0.4103, 0.2209, 0.8213], ["O", 0.8723, 0.9649, 0.6945], ["Al", 0.4616, 0.9487, 0.8203], ["O", 0.1171, 0.6308, 0.9831], ["O", 0.3291, 0.7414, 0.6305], ["O", 0.3931, 0.8515, 0.8591], ["Sc", 0.0624, 0.9356, 0.6909], ["Sc", 0.0042, 0.4549, 0.6191], ["O", 0.0509, 0.6182, 0.609], ["Sc", 0.1631, 0.3854, 0.8347], ["Sc", 0.0222, 0.5606, 0.7184], ["O", 0.4797, 0.2281, 0.8706], ["O", 0.9371, 0.5877, 0.8996], ["O", 0.3903, 0.3658, 0.4432], ["O", 0.6302, 0.223, 0.6446], ["Sc", 0.4918, 0.574, 0.7415], ["O", 0.2163, 0.7183, 0.4678], ["O", 0.3712, 0.4225, 0.5468], ["Sc", 0.2733, 0.6069, 0.6729], ["Sc", 0.1656, 0.0258, 0.8061], ["Sc", 0.2951, 0.1076, 0.6828], ["O", 0.3558, 0.4568, 0.7156], ["O", 0.8423, 0.3791, 0.4412], ["Sc", 0.8575, 0.0386, 0.7565], ["Al", 0.2975, 0.7678, 0.5115], ["Sc", 0.1074, 0.5971, 0.9132], ["O", 0.7079, 0.705, 0.4694], ["O", 0.8151, 0.769, 0.6073], ["Sc", 0.0284, 0.7769, 0.7844], ["O", 0.0874, 0.1842, 0.8165], ["O", 0.0685, 0.2369, 0.9548], ["Al", 0.9671, 0.7398, 0.6287], ["Al", 0.7951, 0.5232, 0.7578], ["O", 0.382, 0.9832, 0.6295], ["O", 0.938, 0.8227, 0.8343], ["Sc", 0.7658, 0.0873, 0.6584], ["O", 0.7071, 0.2041, 0.4723], ["O", 0.2076, 0.2381, 0.719], ["O", 0.8883, 0.2396, 0.6535], ["O", 0.4455, 0.1849, 0.7059], ["Sc", 0.0177, 0.1335, 0.6075], ["O", 0.8121, 0.4341, 0.802], ["O", 0.172, 0.7732, 0.9002], ["O", 0.6716, 0.0816, 0.7285], ["O", 0.8561, 0.0377, 0.6023], ["O", 0.6101, 0.3601, 0.7181], ["Sc", 0.7829, 0.7621, 0.7154], ["Sc", 0.6112, 0.7453, 0.5282], ["O", 0.553, 0.7227, 0.5957], ["Sc", 0.5902, 0.2652, 0.9167], ["O", 0.6734, 0.6171, 0.7414], ["Sc", 0.7466, 0.6925, 0.9242], ["Sc", 0.4921, 0.8317, 0.6464], ["O", 0.5842, 0.7423, 0.9551], ["Sc", 0.5099, 0.1202, 0.6093], ["O", 0.6325, 0.9754, 0.6231], ["O", 0.6168, 0.9705, 0.832], ["O", 0.7757, 0.9625, 0.97], ["Sc", 0.313, 0.7984, 0.7444], ["Sc", 0.1906, 0.0568, 0.511], ["Sc", 0.045, 0.1793, 0.8827], ["Al", 0.2515, 0.3665, 0.748], ["O", 0.5484, 0.2112, 0.7917], ["O", 0.2598, 0.0572, 0.9514], ["O", 0.1061, 0.4267, 0.7677], ["O", 0.6221, 0.1421, 0.9897], ["O", 0.0751, 0.8632, 0.632], ["O", 0.2453, 0.9489, 0.7129], ["Sc", 0.2316, 0.8808, 0.5938], ["O", 0.3477, 0.069, 0.8167], ["Sc", 0.0351, 0.2665, 0.6962]]}, "definitions": "The barrier for holes is the channel's valence edge less the insulator's, and that for electrons is the insulator's conduction edge less the channel's. By our own rule, the glass's valence edge passes over one filled level for every 20 anions, which in oxides usually puts it 0.2 to 0.7 eV under the highest, and with nitrogen can put it further. Its conduction edge passes over up to as many empty levels that are spread over fewer than ten atoms.", "run_times": ["r²SCAN and HSE06 on the channel's crystal in our DFT code (8 atoms): 26 s on 16 vCPUs (Intel Xeon).", "melt, quench and vibrations of the glass with PET-MAD, 6 runs (110 atoms): 2,242 to 2,596 s each on 4 vCPUs (AMD EPYC).", "r²SCAN relaxation of the glass in our DFT code, 6 runs (110 atoms): 73 to 520 s each on 16 vCPUs (AMD EPYC, Intel Xeon).", "levels of the glass in our DFT code, once with HSE06 and twice with dielectric-dependent PBE0, 6 runs (110 atoms): 226 to 497 s each on 16 vCPUs (AMD EPYC, Intel Xeon).", "melt and quench of the insulator on the channel with PET-MAD, 10 runs (229 atoms): 603 to 1,257 s each on 16 vCPUs (AMD EPYC, Intel Xeon).", "r²SCAN relaxation of the stack in our DFT code, 10 runs (229 atoms): 97 to 356 s each on 16 vCPUs (AMD EPYC, Intel Xeon)."]}